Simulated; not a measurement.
{"reaction": "SiF4(NMe3) → SiF4 + NMe3", "what": "Loss of NMe3 from tetrafluoro(trimethylamine)silicon as a neutral molecule, in the gas", "ligands": {"NMe3": "trimethylamine"}, "about": "Each species is calculated as one uncharged molecule in vacuum, in its lowest form found, whatever its form in a real solid, liquid or vapour. Molecules are chosen to fill series, and some have never been made.", "series": ["Loss of NMe3 from MF4(NMe3) as a neutral molecule, in the gas", "Loss of L from SiF4L as a neutral molecule, in the gas"], "method": {"program": "The DFT code, in Gaussian basis sets, with all electrons and scalar relativity (X2C).", "structures": "Shapes, conformers and spins were searched with the learned potential OrbMol-v2. The lowest few of each spin were then relaxed in PBE0-D3(BJ), which also gave the harmonic vibrations. That used x2c-TZVPPall on C and H, and the energies' basis on other atoms.", "energies": "Single points on those structures, each with a search for lower electronic states, in x2c-TZVPPall (quadruple zeta from K on) with added diffuse functions, and with no counterpoise correction. Open shells are unrestricted, and so is a singlet where that lowers it. Each species has the spin that is lowest in ωB97M-V, which is the main method. ωB97M(2) is a double hybrid.", "CCSD(T)": "On restricted Hartree–Fock orbitals, in x2c-TZVPPall, plus MP2's change on going to x2c-QZVPPall with added diffuse functions. Hf to Hg instead have cc-pwCVTZ-PP and cc-pwCVQZ-PP, with core potentials. The valence is correlated, with any shells just under it, and the rest is frozen. It isn't extrapolated to a complete basis.", "thermal_terms": "An ideal gas at 1 bar, of rigid rotors with PBE0-D3(BJ)'s unscaled harmonic vibrations. The entropy of modes under about 100 cm⁻¹ is damped by Grimme's formula. Only one conformer counts, so entropies and free energies of floppy molecules are rough. All the methods share these terms, and the spin–orbit shift.", "charges_and_bond_orders": "Intrinsic charges and spin populations come from the DFT code's own form of intrinsic atomic orbitals, and bond orders are Wiberg–Mayer indices in similar orbitals.", "spin_orbit_coupling": "Only degenerate radicals' first-order lowering is counted, from their PBE0 orbitals, or for a free atom from the DFT code's built-in PBE atom."}, "check_against_measurements": "This reaction counts as unchecked, as the check had too few cases like it. On 25 measured binding enthalpies of neutral ligands (mostly CO on transition metals, and amines and ethers on group 13), ωB97M-V is off by a mean of 13 kJ/mol (12%), and misses the marks that were set beforehand.", "check_of_the_search": "Of 139 random reactions that were searched again, with 2.5 times the effort and other random starts, 0 of 263 species and 2 of 32 saddles came out over 4 kJ/mol lower. The largest fall in a barrier was 41 kJ/mol (13%). The reaction enthalpies moved by a mean of 0.1 kJ/mol (0.04%). That leaves out 1 whose repeat hadn't ended.", "products_less_reactants": {"enthalpy_at_298_K_kJ_per_mol": {"ωB97M-V": 53.7, "PBE0-D3(BJ)": 47.2, "r²SCAN-D4": 52.6, "ωB97M(2)": 51.2, "CCSD(T)": 48.8}, "agreement": "The 5 values agree on its sign. They span 6 kJ/mol, or 12% of ωB97M-V's.", "its_parts_kJ_per_mol": {"ωB97M-V electronic energy": 63.4, "spin–orbit shift": 0.0, "PBE0-D3(BJ) zero-point energy": -11.3, "heating to 298 K": 1.6}, "PBE0-D3(BJ)_entropy_at_298_K_J_per_mol_K": 169, "ωB97M-V_Gibbs_energy_at_1_bar_kJ_per_mol": {"298 K": 3, "500 K": -31, "700 K": -64}, "D3(BJ)_dispersion's_part_of_PBE0's_value_kJ_per_mol": 16.7}, "the_broken_bond_in_PBE0-D3(BJ)": {"ligand": "NMe3", "distances_Å": {"Si–N": 2.113}, "bond_order": 0.37, "relaxed_force_constant_N_per_m": 62, "ligand's_intrinsic_charge_e": 0.25, "ligand's_Bader_charge_e": 0.1, "electronic_energy_to_part_the_unrelaxed_fragments_kJ_per_mol": 166, "their_relaxation_afterwards_kJ_per_mol": {"the rest": -103, "the ligand": -6}}, "ceilings_on_the_rate": {"method": "A rough ceiling, as no path was searched: the equilibrium constant, times the rate at which the two products would rejoin if every collision of hard spheres 5 Å across did so, and at most kT/h. A barrier to rejoining, a change of spin or the need to line up makes the real rate lower, perhaps by powers of ten. It's the forward rate alone, in the high-pressure limit, so a small molecule at a reactor's pressure can be far slower, and a surface far faster. The rates aren't checked against measurements, and an error of 10 kJ/mol changes one 8-fold at 300 °C. The methods share their entropies, whose error can be tenfold too, and isn't in the spread.", "200 °C": {"log10_of_the_rate_per_s": {"ωB97M-V": 12.7, "PBE0-D3(BJ)": 13.0, "r²SCAN-D4": 12.8, "ωB97M(2)": 13.0, "CCSD(T)": 13.0}, "spread_across_methods_in_powers_of_ten": 0.3, "at the cap that kT/h sets": ["PBE0-D3(BJ)", "ωB97M(2)", "CCSD(T)"], "in_ωB97M-V": {"set_by": "the products' parting", "ΔH_kJ_per_mol": 51, "log10_of_the_prefactor_of_exp(−ΔH/RT)_per_s": 18.4}}, "300 °C": "In every method it's at the cap that kT/h sets, 10^13.1 per s, so the energies don't limit it.", "400 °C": "In every method it's at the cap that kT/h sets, 10^13.1 per s, so the energies don't limit it."}, "species": [{"species": "SiF4(NMe3)", "name": "tetrafluoro(trimethylamine)silicon", "formula": "C3H9F4NSi", "spin": "singlet", "starts_relaxed": {"by the learned potential": 40, "by DFT, until clearly higher": 1}, "in_PBE0-D3(BJ)": {"bonds_to_the_centre": [{"ligand": "F", "count": 4, "distances_Å": {"Si–F": 1.598}, "bond_order": 0.64, "relaxed_force_constant_N_per_m": 479, "ligand's_intrinsic_charge_e": -0.57}, {"ligand": "NMe3", "count": 1, "distances_Å": {"Si–N": 2.113}, "bond_order": 0.37, "relaxed_force_constant_N_per_m": 62, "ligand's_intrinsic_charge_e": 0.25}], "angles_degrees": {"F–Si–F": [96, 119], "F–Si–N": [84, 180]}, "centre's_charge_e": {"intrinsic": 2.02, "Bader": 3.33}, "dipole_moment_D": 6.05, "highest_filled_level_eV": -9.01, "orbital_gap_eV": 8.57, "zero_point_energy_kJ_per_mol": 360.3, "entropy_at_298_K_J_per_mol_K": 402, "strongest_harmonic_infrared_bands_[cm⁻¹,km/mol]": [[420, 180], [839, 343], [946, 367], [1039, 50], [3049, 91]], "atoms_Å": "Si 0.000 0.000 0.000; F -0.843 0.534 1.249; F -0.777 -0.445 -1.324; F 0.440 1.447 -0.539; F 1.482 -0.547 0.246; C -2.045 -2.019 0.714; N -0.579 -1.905 0.709; C -0.082 -2.108 2.078; C -0.025 -2.957 -0.157; H -2.422 -1.882 -0.296; H -2.341 -3.006 1.082; H -2.465 -1.253 1.361; H -0.383 -3.095 2.442; H 1.003 -2.038 2.084; H -0.495 -1.342 2.730; H 1.061 -2.890 -0.159; H -0.395 -2.824 -1.171; H -0.326 -3.942 0.212"}}, {"species": "SiF4", "name": "silicon tetrafluoride", "formula": "F4Si", "spin": "singlet", "starts_relaxed": {"by the learned potential": 16, "by DFT, until clearly higher": 3}, "in_PBE0-D3(BJ)": {"bonds_to_the_centre": [{"ligand": "F", "count": 4, "distances_Å": {"Si–F": 1.561}, "bond_order": 0.7, "relaxed_force_constant_N_per_m": 631, "ligand's_intrinsic_charge_e": -0.54}], "angles_degrees": {"F–Si–F": [109]}, "centre's_charge_e": {"intrinsic": 2.17, "Bader": 3.35}, "dipole_moment_D": 0.0, "highest_filled_level_eV": -12.8, "orbital_gap_eV": 12.28, "zero_point_energy_kJ_per_mol": 33.0, "entropy_at_298_K_J_per_mol_K": 284, "strongest_harmonic_infrared_bands_[cm⁻¹,km/mol]": [[379, 132], [1026, 688]], "atoms_Å": "Si 0.000 0.000 0.000; F -0.203 -1.107 -1.082; F -1.383 0.619 0.378; F 0.654 -0.628 1.271; F 0.932 1.117 -0.567"}}, {"species": "NMe3", "name": "trimethylamine", "formula": "C3H9N", "smiles": "CN(C)C", "spin": "singlet"}], "run_times": ["search over shapes, conformers and spins, with the learned potential OrbMol-v2, 3 runs (5 to 18 atoms): 16 to 52 s each on 4 vCPUs (AMD EPYC).", "PBE0-D3(BJ) relaxations and vibrations, in the DFT code (18 atoms): 122 s on 8 vCPUs (AMD EPYC).", "single points in four functionals, with PBE0's charges and bond orders, in the DFT code (18 atoms): 91 s on 8 vCPUs (AMD EPYC).", "PBE0-D3(BJ) relaxations and vibrations, in the DFT code, 2 runs (5 to 13 atoms): 19 to 29 s each on 4 vCPUs (AMD EPYC).", "single points in four functionals, with PBE0's charges and bond orders, in the DFT code, 2 runs (5 to 13 atoms): 13 to 40 s each on 4 vCPUs (AMD EPYC).", "CCSD(T) in a triple-zeta basis, and MP2 in a quadruple-zeta one, in the DFT code (18 atoms): 435 s on 16 vCPUs (AMD EPYC).", "CCSD(T) in a triple-zeta basis, and MP2 in a quadruple-zeta one, in the DFT code, 2 runs (5 to 13 atoms): 8 to 22 s each on 8 vCPUs (AMD EPYC).", "PBE0-D3(BJ) single points of the two unrelaxed fragments, in the DFT code (5 atoms): 7 s on 4 vCPUs (AMD EPYC)."]}